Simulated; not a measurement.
{"formula": "VFeRuAl", "space_group": "F-43m", "property": "Seebeck coefficient against doping and temperature", "of": {"carriers": "holes"}, "method": {"name": "Boltzmann equation at a constant relaxation time, on r²SCAN's bands with spin–orbit coupling", "program": "The DFT code and BoltzTraP2 26.3.1", "known_error": "In our tests on six undoped semimetals at 300 K, it had the wrong sign in four, and missed the measured coefficients by 9 to 177 μV/K. In later tests with the DFT code on ScAs and WSi₂, whose bands overlap by over 1 eV, it had the right signs, and missed their small coefficients by up to 7 μV/K. Our only test on a doped crystal whose bands overlap by over 0.1 eV in r²SCAN was Cu₃SbSe₄, which is really a semiconductor, and there it missed measured coefficients by up to 340 μV/K."}, "notes": ["BoltzTraP2 interpolated the bands from 126 k-points that symmetry leaves distinct, and misses further points near the edges by about 1 meV.", "In an intermetallic compound of a transition metal, HSE06 can make the gap far too wide.", "Each mass is that of one parabolic band with as many holes and the same conductivity or Seebeck coefficient. Those are of the holes alone, and count the undoped crystal's own among them.", "While one sign of carrier conducts, the coefficient depends on how the relaxation time changes with energy, and not on its length. The second set of values has scattering in proportion to the density of states, which in doped crystals missed measurements by more, nearly always falling short, and sometimes had the wrong sign. Among undoped semimetals it had the measured sign in CoSi, NbP, NbAs, TaAs and ScAs, but on r²SCAN's bands not in Fe₂VAl.", "Doping only moves the Fermi level in the static crystal's bands, which is crude at 10²¹ per cm³. Phonon drag and polarons are left out, and whether the crystal can be so doped or so heated isn't calculated.", "The remaining notes are on the crystal's structure and ground state.", "r²SCAN puts the magnetic metals Cr, Fe and Co too low in energy beside many of their compounds, so one that has been made can seem unstable, most of all where that element is among its competing phases."], "caution": "Some of these results are doubtful; see the notes after them.", "structure": {"cell": {"a": 5.827}, "sites": [["V", "4a", 0, 0, 0], ["Fe", "4c", 0.25, 0.25, 0.25], ["Ru", "4d", 0.75, 0.75, 0.75], ["Al", "4b", 0.5, 0.5, 0.5]], "relaxed_in": "r²SCAN", "starting_structure": "a calculated one from the Open Quantum Materials Database"}, "values": {"net_doping_per_cm3": [1e+18, 1e+19, 1e+20, 1e+21], "seebeck_coefficient_microvolt_per_K": {"300 K": [-3, -2, 7, 41], "600 K": [-8, -7, 7, 71], "900 K": [-6, -5, 7, 88]}, "seebeck_coefficient_with_scattering_by_density_of_states_microvolt_per_K": {"300 K": [-27, -26, -15, 18], "600 K": [-36, -35, -29, 15], "900 K": [-36, -36, -34, -5]}, "conductivity_over_relaxation_time_1e18_per_ohm_m_s": {"300 K": [17, 17, 17, 33], "600 K": [21, 21, 21, 34], "900 K": [27, 27, 27, 36]}, "undoped_seebeck_coefficient_microvolt_per_K": {"300 K": -3, "600 K": -8, "900 K": -6}, "undoped_seebeck_coefficient_with_scattering_by_density_of_states_microvolt_per_K": {"300 K": -27, "600 K": -36, "900 K": -36}, "undoped_conductivity_over_relaxation_time_1e18_per_ohm_m_s": {"300 K": 17, "600 K": 21, "900 K": 27}, "undoped_carriers_of_each_sign_per_cm3": {"300 K": 1.7e+20, "600 K": 2.3e+20, "900 K": 3.3e+20}, "fermi_level_below_the_valence_band_top_eV": {"300 K": [0.1, 0.1, 0.12, 0.27], "600 K": [0.09, 0.09, 0.11, 0.25], "900 K": [0.08, 0.08, 0.1, 0.23]}, "conductivity_mass_in_electron_masses": {"300 K": [0.74, 0.74, 0.75, 0.87], "600 K": [0.8, 0.8, 0.81, 0.91], "900 K": [0.89, 0.89, 0.9, 1.0]}, "seebeck_mass_in_electron_masses": {"300 K": [1.4, 1.4, 1.4, 1.5], "600 K": [1.4, 1.4, 1.4, 1.6], "900 K": [1.7, 1.7, 1.7, 2.0]}, "highest_power_factor_over_relaxation_time_1e10_W_per_m_K2_s": {"300 K": 5.4, "600 K": 17, "900 K": 28}, "doping_at_that_power_factor_per_cm3": {"300 K": 1e+21, "600 K": 1e+21, "900 K": 1e+21}, "seebeck_coefficient_at_that_power_factor_microvolt_per_K": {"300 K": 41, "600 K": 71, "900 K": 88}, "overlap_of_these_bands_eV": 0.23}, "ground_state": {"method": "r²SCAN", "program": "dft", "energy_above_hull_meV_per_atom": 30, "magnetic_order": "none"}, "notes_on_the_results": {"notes": ["The undoped crystal's own electrons and holes change the coefficient by 10 μV/K or more up to 10²⁰ per cm³ at 300 K, up to 10²¹ at 600 K and up to 10²¹ at 900 K, and the second set's often at heavier doping and lower temperature too. Those values, of which some even have their sign reversed, hang on the overlap, and on giving electrons and holes the same relaxation time. HSE06 gives these bands a gap of 0.71 eV.", "The bands have an overlap of 0.23 eV, against an overlap of 0.20 eV without spin–orbit coupling. A narrow gap or an overlap can change much with the method, and these results with it.", "Within 0.3 eV of their top, the valence bands have maxima at Γ (one valley) and at Γ (one valley, shared by 2 bands, 0.04 eV lower).", "If the real crystal has a gap, even HSE06 may leave it too narrow or closed, since the structure was relaxed without one, which can move the bonds that set it.", "The undoped values hang on the overlap, and the coefficient above all on the assumption that electrons and holes have the same relaxation time.", "The highest power factor is sought among the dopings of 10¹⁷ to 10²¹ per cm³ that give the coefficient the carriers' own sign, and leave the Fermi level within 0.5 eV of the overlap. At 300, 600 and 900 K it is still rising at one of those limits. At 300, 600 and 900 K its coefficient is under 100 μV/K in size, so the carriers' own conduction of heat would leave a poor thermoelectric.", "The remaining notes are on the crystal's structure and ground state.", "The ground state's bands, in r²SCAN, touch or overlap only slightly, and that functional can close a real gap."]}, "run_times": {"this_property": ["r²SCAN+SOC single point with band energies, 3 runs (4 atoms, 1,024 k-points): from 19 s (bands at 64 k-points) to 24 s (bands at 63 k-points) on 4 vCPUs (Intel Xeon), summing to 63 s.", "BoltzTraP2, band interpolation and Boltzmann transport (4 atoms, 16 bands, 126 irreducible k-points): 21 s on 4 vCPUs (AMD EPYC).", "BoltzTraP2, band interpolation and search for valleys (4 atoms, 16 bands, 126 irreducible k-points): 6 s on 4 vCPUs (AMD EPYC).", "Together these used 6.0 vCPU-minutes."]}}